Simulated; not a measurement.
{"formula": "Sc5Pd6In", "space_group": "Immm", "property": "orbital make-up of the electronic states", "method": {"name": "r²SCAN, with Löwdin's projections of the states", "program": "our DFT code", "known_error": "In our tests on 61 crystals, our DFT code and VASP agreed within 0.05 eV on a centre and 1 point on a share nine times in ten, but another choice of orbitals often changes a share by 10 to 60% of itself, and typically moves a centre by 0.1 eV, or by 0.3 for an early metal's d and 0.7 for a metal's p."}, "notes": ["Our DFT code projects the states on free atoms' orbitals, made orthogonal by Löwdin's method, and our own script averages over energy, so counts and shares are approximate.", "A shell's centre is the mean energy of the middle 80% of its filled states, over all its element's atoms, and its marks are the means around their 10% and 90% points. Its count includes its share of the bonds, so a formally empty shell has one too.", "Energies are from the Fermi level, and states are counted down to −12 eV, or −17 for Sc 3d, In 5s and In 5p. A shell may have gaps between its marks, so its centre is a mean and needn't be a level. Weight in a distant band can pull a mark far out, and the centre too.", "Densities of states are of both spins, and are converged to about 5%, except beside narrow peaks and in dips. Those at the Fermi level are averaged over about 0.1 eV, so beside a steep edge they take in its tail.", "The rest of the states lies in shells that aren't named, such as most elements' outer s, or in no orbital, as between the atoms. Most metals' empty p shells aren't projected on, so their neighbours' counts and shares take in part of that weight.", "The d shell of Sc is wide enough to take in part of the neighbours' states, so its weight in the filled states and at the Fermi level can be too high.", "These states are calculated without spin–orbit coupling, which would split In 5p."], "structure": {"cell": {"a": 4.649, "b": 6.596, "c": 13.891}, "sites": [["Sc", "2a", 0, 0, 0], ["Sc", "4i", 0, 0, 0.3403], ["Sc", "4j", 0.5, 0, 0.1692], ["Pd", "4h", 0, 0.2688, 0.5], ["Pd", "8l", 0, 0.2425, 0.1714], ["In", "2d", 0.5, 0, 0.5]], "relaxed_in": "r²SCAN", "starting_structure": "a calculated one from the Alexandria database"}, "values": {"filled_shells": {"Sc 3d": {"electrons_per_atom": 1.7, "centre_eV": -2.5, "lower_mark_eV": -4.6, "upper_mark_eV": -0.3}, "Pd 4d": {"electrons_per_atom": 9.3, "centre_eV": -3.62, "lower_mark_eV": -4.6, "upper_mark_eV": -2.4}, "In 5s": {"electrons_per_atom": 1.2, "centre_eV": -6.14, "lower_mark_eV": -7.7, "upper_mark_eV": -1.5}, "In 5p": {"electrons_per_atom": 2.5, "centre_eV": -2.93, "lower_mark_eV": -5.2, "upper_mark_eV": -0.4}}, "states_at_the_fermi_level_per_eV_per_atom": 0.56, "mean_states_per_eV_per_atom_in_ranges_from_the_fermi_level": {"−1.5 to 0 eV": 0.47, "−0.3 to 0 eV": 0.53, "0 to 0.3 eV": 0.58, "0 to 1.5 eV": 0.89}, "shares_at_the_fermi_level_percent": {"Sc 3d": 49, "Pd 4d": 17, "In 5p": 8, "In 5s": 1, "the rest": 25}, "states_at_the_fermi_level_per_eV_per_atom_of_its_element": {"Sc 3d": 0.66, "Pd 4d": 0.19, "In 5s": 0.076, "In 5p": 0.55}}, "ground_state": {"method": "r²SCAN", "program": "our DFT code", "energy_above_hull_meV_per_atom": 7, "magnetic_order": "none"}, "notes_on_the_results": {"notes": ["Within 1.5 eV of the Fermi level the density of states, per eV and atom and averaged over about 0.1 eV, is highest (1.45) at +1.15 eV. Within 1.5 eV of the Fermi level it is lowest (0.28) at −1.15 eV."]}, "run_times": {"this_property": ["Our DFT code, r²SCAN single point with density of states (12 atoms, 8×8×8 k-mesh, 15×15×15 k-mesh for the density of states): 54 s on 16 vCPUs (AMD EPYC)."]}}